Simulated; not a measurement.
{"material": "A stack of MoS₂, MoS₂ and WS₂, from the bottom, stacked as AbA CaC BcB", "series": ["A stack of MoS₂, MoS₂ and WS₂, from the bottom: the stacking changes"], "method": "Plane-wave PAW DFT in VASP, with static nuclei and a dipole correction, for a free-standing stack. It's relaxed in r²SCAN+rVV10 at 380 eV and 12×12 k-points, and again in each of rev-vdW-DF2, optB86b-vdW and LDA, on that method's own lattice. The layers are strained to one lattice, at which their tensions cancel, so there is no moiré. HSE06-D3(BJ) gives single points on the r²SCAN+rVV10 structures, at 350 eV and 9×9 k-points. Levels are generalised Kohn–Sham ones, on the mesh and the lines of symmetry, or for HSE06 on its mesh and at the main method's edges and valleys. Spin–orbit coupling is left out unless it's named, and starts with spin were tried in r²SCAN+rVV10. Each layer's type of structure is assumed, and it may never have been made in that form. The stacking is chosen, and keeps its threefold symmetry. It needn't be the lowest. The FFT grids are set by hand, so that compared runs share them, and VASP warns wherever one is under its accurate size.", "definitions": "A stacking's letters are its planes' sites from the bottom, with capitals for the anions and a space between layers. Two layers are parallel if the sites run the same way from the first plane of each to its second. The binding energy is against the layers alone on the same lattice, per area of one interface, and a spacing is between the facing planes of atoms. The potential's step is the electrostatic potential in the vacuum above less that below, and so is positive where the dipole points up. An electron's vacuum level is that much higher below than above. The polarisation is the dipole per area, which is ε₀ times the step. The moved electrons are those that cross the middle of a gap as the layers are put together.", "known_errors": ["Against measurements, r²SCAN+rVV10's mean absolute error, as a share of their mean, is 16% for the steps of BN's and four dichalcogenides' parallel stacks of 2 to 6 layers (chiefly Wang et al., arXiv:2108.07659, and Cao et al., arXiv:2407.20303; 14 values, mostly too low; 18% in changes between like cases, with 13 of 16 the right way; mark met); 0.3% for hexagonal layers' lattice constants, against their bulk crystals' (11 values, mostly too high; 2.2% in changes between like cases, with 53 of 53 the right way; mark met); 1.6% for the distances between layers' middles, against their bulk crystals' (13 values, mostly too high; 3.4% in changes between like cases, with 67 of 67 the right way; mark met). The marks are our own, and were set beforehand.", "r²SCAN+rVV10's steps are 10% off measured ones in bilayers and 20% in thicker stacks, for BN and dichalcogenides. It puts MoS₂'s above those of WS₂, MoSe₂ and WSe₂, where the one study of all four puts it lowest.", "The LDA has no long-range dispersion. Its binding energies in an early sample of bilayers differ from r²SCAN+rVV10's by 34% (144 cases, mostly below, and 50% at worst).", "Band edges and gaps weren't checked against measurements. These methods' gaps, HSE06's included, are usually under a free layer's quasiparticle gap."], "layers": [{"layer": "MoS₂", "structure": "trigonal prismatic (H)", "r²SCAN+rVV10": {"own_lattice_constant_A": 3.171, "strain_percent": 0.02, "size_of_its_own_step_V": 0.0}}, {"layer": "WS₂", "structure": "trigonal prismatic (H)", "r²SCAN+rVV10": {"own_lattice_constant_A": 3.173, "strain_percent": -0.04, "size_of_its_own_step_V": 0.0}}], "each_layer_against_the_one_below": ["parallel", "parallel"], "lattice_constant_A": {"r²SCAN+rVV10": 3.172, "rev-vdW-DF2": 3.166, "optB86b-vdW": 3.164, "LDA": 3.124}, "binding_energy_meV_per_A2": {"r²SCAN+rVV10": 21.99, "LDA": 12.63}, "spacings_from_the_bottom_A": {"r²SCAN+rVV10": [3.103, 3.117], "rev-vdW-DF2": [3.017, 3.032], "optB86b-vdW": [3.036, 3.051], "LDA": [2.89, 2.913]}, "potential's_step_mV": {"r²SCAN+rVV10": 141.4, "rev-vdW-DF2": 161.5, "optB86b-vdW": 153.0, "LDA": 207.3, "HSE06-D3(BJ)": 124.0}, "methods_agree_on_its_sign": "yes", "polarisation_pC_per_m": {"r²SCAN+rVV10": 1.252, "rev-vdW-DF2": 1.43, "optB86b-vdW": 1.355, "LDA": 1.835, "HSE06-D3(BJ)": 1.098}, "electrons_moved_up_across_each_gap_1e12_per_cm2": {"r²SCAN+rVV10": [-1.78, -2.59]}, "gap_eV": {"r²SCAN+rVV10": 1.16, "rev-vdW-DF2": 1.111, "rev-vdW-DF2 with spin–orbit coupling": 1.065, "optB86b-vdW": 1.141, "LDA": 1.0, "HSE06": 1.555}, "valence_and_conduction_edges_against_the_vacuum_above_eV": {"r²SCAN+rVV10": [-5.468, -4.308], "rev-vdW-DF2": [-5.465, -4.354], "rev-vdW-DF2 with spin–orbit coupling": [-5.462, -4.397], "optB86b-vdW": [-5.442, -4.301], "LDA": [-5.337, -4.337], "HSE06": [-5.708, -4.153]}, "their_places": {"r²SCAN+rVV10": ["Γ, with 20%, 54% and 26% on the layers from the bottom", "K, with 0%, 100% and 0% on the layers from the bottom"], "rev-vdW-DF2 with spin–orbit coupling": ["Γ, with 23%, 56% and 22% on the layers from the bottom", "0.53 of the way from Γ to K, with 24%, 55% and 22% on the layers from the bottom"], "HSE06": ["Γ, with 18%, 52% and 30% on the layers from the bottom", "K, with 0%, 100% and 0% on the layers from the bottom"]}, "r²SCAN+rVV10_structure": {"cell_A": [[2.747, -1.586, 0.0], [2.747, 1.586, 0.0], [0.0, 0.0, 30.0]], "fractional_positions": {"S": "0.0000 0.0000 0.2404; 0.0000 0.0000 0.3442; 0.6667 0.6667 0.4477; 0.6667 0.6667 0.5515; 0.3333 0.3333 0.6554; 0.3333 0.3333 0.7598", "Mo": "0.3333 0.3333 0.2923; 0.0000 0.0000 0.4996", "W": "0.6667 0.6667 0.7076"}}, "run_times": ["r²SCAN+rVV10 relaxation in VASP, 8 runs (3 atoms): 49 to 117 s each on 8 vCPUs (AMD EPYC, Intel Xeon).", "r²SCAN+rVV10 relaxation in VASP, 5 runs (3 to 9 atoms): 91 to 476 s each on 16 vCPUs (AMD EPYC).", "r²SCAN+rVV10 single point and bands in VASP (9 atoms): 357 s on 16 vCPUs (Intel Xeon).", "rev-vdW-DF2 relaxation in VASP, 11 runs (3 to 9 atoms): 27 to 396 s each on 8 vCPUs (AMD EPYC, Intel Xeon).", "rev-vdW-DF2 single point and bands in VASP (9 atoms): 111 s on 16 vCPUs (AMD EPYC).", "rev-vdW-DF2 single point and bands with spin–orbit coupling in VASP (9 atoms): 448 s on 32 vCPUs (AMD EPYC).", "optB86b-vdW relaxation in VASP, 11 runs (3 to 9 atoms): 33 to 251 s each on 8 vCPUs (AMD EPYC, Intel Xeon).", "optB86b-vdW single point and bands in VASP (9 atoms): 293 s on 16 vCPUs (AMD EPYC).", "LDA relaxation in VASP, 11 runs (3 to 9 atoms): 14 to 337 s each on 8 vCPUs (AMD EPYC, Intel Xeon).", "LDA single point and bands in VASP (9 atoms): 149 s on 16 vCPUs (Intel Xeon).", "r²SCAN+rVV10 single points with spin in VASP (9 atoms): 472 s on 16 vCPUs (Intel Xeon).", "r²SCAN+rVV10 single points of the layers, together and alone, in VASP (9 atoms): 289 s on 16 vCPUs (AMD EPYC).", "HSE06-D3(BJ) single point in VASP (9 atoms): 3,988 s on 32 vCPUs (AMD EPYC)."]}